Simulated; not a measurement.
{"formula": "Ca3Ti2O7", "space_group": "Cmc2_1", "property": "Seebeck coefficient against doping and temperature", "of": {"carriers": "electrons"}, "method": {"name": "Boltzmann equation at a constant relaxation time, on HSE06's bands with spin–orbit coupling, as our own script fitted them to its levels and r²SCAN's", "program": "The DFT code and BoltzTraP2 26.3.1", "known_error": "In our only tests with gaps over 1 eV in r²SCAN, on three oxides and TiCoSb, whose gaps reach 2.2 eV, it fell short of all 14 measured coefficients, typically by a third. Our checks add no k-points between the lines that a note describes, so a value can occasionally be off by several times what they show, above all where many bands cross near an edge, as in a supercell."}, "notes": ["Each mass is that of one parabolic band with as many electrons and the same conductivity or Seebeck coefficient.", "While one sign of carrier conducts, the coefficient depends on how the relaxation time changes with energy, and not on its length. The second set of values has scattering in proportion to the density of states, which in doped crystals missed measurements by more, nearly always falling short, and sometimes had the wrong sign.", "The highest power factor is sought among the dopings of 10¹⁷ to 10²¹ per cm³ that give the coefficient the carriers' own sign, and leave the Fermi level within 0.5 eV of the gap.", "Doping only moves the Fermi level in the static crystal's bands, which is crude at 10²¹ per cm³. Phonon drag and polarons are left out, and whether the crystal can be so doped or so heated isn't calculated.", "The remaining notes are on the crystal's structure and ground state.", "The gap in r²SCAN is typically 20 to 30% too narrow, by our tests."], "caution": "Some of these results are doubtful; see the notes after them.", "structure": {"cell": {"a": 19.385, "b": 5.406, "c": 5.451}, "sites": [["Ca", "4a", 0, 0.2462, 0], ["Ca", "8b", 0.1876, 0.2415, 0.0761], ["Ti", "8b", 0.0996, 0.2499, 0.5438], ["O", "4a", 0, 0.3215, 0.5516], ["O", "8b", 0.0843, 0.0388, 0.2446], ["O", "8b", 0.1121, 0.4601, 0.824], ["O", "8b", 0.1976, 0.1861, 0.5164]], "relaxed_in": "r²SCAN", "starting_structure": "a calculated one from the Materials Project"}, "values": {"net_doping_per_cm3": [1e+18, 1e+19, 1e+20, 1e+21], "seebeck_coefficient_microvolt_per_K": {"300 K": [-572, -374, -184, -36], "600 K": [-644, -446, -249, -69], "900 K": [-683, -485, -287, -101]}, "seebeck_coefficient_with_scattering_by_density_of_states_microvolt_per_K": {"300 K": [-540, -343, -159, -30], "600 K": [-624, -426, -232, -54], "900 K": [-662, -463, -266, -71]}, "seebeck_coefficient_by_axis_microvolt_per_K": {"a": {"300 K": [null, null, null, null], "600 K": [null, null, null, null], "900 K": [null, null, null, null]}, "b": {"300 K": [-572, -375, -184, -36], "600 K": [-645, -446, -250, -70], "900 K": [-684, -486, -288, -102]}, "c": {"300 K": [-572, -375, -184, -36], "600 K": [-644, -446, -249, -68], "900 K": [-682, -484, -286, -99]}}, "conductivity_over_relaxation_time_1e18_per_ohm_m_s": {"300 K": [0.032, 0.32, 3.2, 29], "600 K": [0.031, 0.31, 3.0, 28], "900 K": [0.029, 0.29, 2.9, 26]}, "conductivity_over_relaxation_time_by_axis_1e18_per_ohm_m_s": {"a": {"300 K": [null, null, null, null], "600 K": [null, null, null, null], "900 K": [null, null, null, null]}, "b": {"300 K": [0.042, 0.42, 4.2, 38], "600 K": [0.041, 0.41, 4.0, 37], "900 K": [0.039, 0.39, 3.8, 35]}, "c": {"300 K": [0.053, 0.53, 5.3, 48], "600 K": [0.051, 0.51, 5.1, 46], "900 K": [0.049, 0.49, 4.8, 43]}}, "fermi_level_above_the_conduction_band_bottom_eV": {"300 K": [-0.11, -0.05, 0.02, 0.21], "600 K": [-0.27, -0.15, -0.02, 0.21], "900 K": [-0.45, -0.27, -0.08, 0.19]}, "conductivity_mass_in_electron_masses": {"300 K": [0.88, 0.88, 0.89, 0.98], "600 K": [0.92, 0.92, 0.93, 1.0], "900 K": [0.96, 0.97, 0.97, 1.1]}, "seebeck_mass_in_electron_masses": {"300 K": [1.8, 1.8, 1.8, 1.2], "600 K": [1.6, 1.6, 1.6, 1.2], "900 K": [1.4, 1.4, 1.4, 1.2]}, "highest_power_factor_over_relaxation_time_1e10_W_per_m_K2_s": {"300 K": 11, "600 K": 23, "900 K": 33}, "doping_at_that_power_factor_per_cm3": {"300 K": 1e+20, "600 K": 3e+20, "900 K": 4e+20}, "seebeck_coefficient_at_that_power_factor_microvolt_per_K": {"300 K": -154, "600 K": -166, "900 K": -171}, "gap_of_these_bands_eV": 4.06}, "ground_state": {"method": "r²SCAN", "program": "dft", "energy_above_hull_meV_per_atom": 11, "magnetic_order": "none"}, "notes_on_the_results": {"notes": ["The bands are r²SCAN's, corrected by a fit to HSE06's own levels at 36 k-points. Near the edges the fit misses a point that is left out of it by about 4 meV, on average.", "The bands have a gap of 4.06 eV, against a gap of 2.91 eV in r²SCAN with spin–orbit coupling.", "Within 0.3 eV of their bottom, the conduction bands have minima at the zone-boundary point k = (1, 0, 0) (one valley) and at Γ (one valley, 0.02 eV higher). Here k is in the reciprocal axes of the conventional cell. Valleys with a barrier of under 15 meV between them count as one. Where two bands cross, the interpolation can make the crossing look like a valley.", "The sums count the calculated bands' states within 1.2 eV of the band edges, with BoltzTraP2's limit on the Fermi function's argument (fd._FD_XMAX) set to 60. For the second set, our script finds the mean squared velocity at each energy in bins of 0.005 meV, on up to eight randomly shifted k-meshes.", "BoltzTraP2 interpolated the bands from 257 k-points that symmetry leaves distinct, and misses further points near the edges by about 3 meV. The crystal's lattice planes lie up to 9.7 Å apart, so each k-point near a band edge was put on a line of 12 across the zone, at right angles to those planes. As a check, the sums were repeated with lines of half as many, and with a Fourier series that is smoother from one line to the next, each time with other random shifts. That changes the given tables of Seebeck coefficients and conductivities by 1% or less, with a coefficient's size taken as at least 86 μV/K and at most 500. The values along an axis are null wherever it conducts under 2% as well as the best, since the fit's errors of a few meV can exceed the bands' own dispersion along it.", "The values without an axis are for grains of all orientations side by side. It can conduct under 5% as well along a as it does at best, so the coefficient there is of little use."]}, "run_times": {"this_property": ["r²SCAN+SOC single point with band energies, 8 runs (24 atoms, 36 k-points): from 21 s (bands at 6 k-points) to 2.5 min (bands at 58 k-points) on 16 vCPUs, summing to 8.0 min.", "Gaussian-process model of a hybrid's correction to the bands, 3 runs: 2 to 3 s each on 4 vCPUs (AMD EPYC), summing to 7 s.", "HSE06+SOC single point with band energies, 4 runs (24 atoms, 15 k-points, light settings): from 2.2 min (bands at 6 k-points) to 3.1 min (bands at 9 k-points) on 32 vCPUs (AMD EPYC), summing to 11 min.", "BoltzTraP2, band interpolation and Boltzmann transport, 3 runs (24 atoms, 44 bands): from 54 s (148 irreducible k-points) to 63 s (257 irreducible k-points) on 4 vCPUs (AMD EPYC), summing to 3.0 min.", "BoltzTraP2, band interpolation and search for valleys (24 atoms, 44 bands, 88 irreducible k-points): 5 s on 4 vCPUs (AMD EPYC).", "Together these used 8.1 vCPU-hours."]}}